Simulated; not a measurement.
{"formula": "NaMoO3F", "space_group": "P2_1/m", "property": "effective masses", "method": {"name": "r²SCAN without spin–orbit coupling or phonons, as the bare bands' conductivity masses, averaged over each edge's carriers at 300 K", "program": "The DFT code and BoltzTraP2 26.3.1"}, "notes": ["A carrier's mass is the harmonic mean over directions.", "The distance to the next band is the least at one k-point, among the states within 0.1 eV of the edge.", "Values are capped at 50 mₑ. A heavier mass is only rough, and the interpolation's noise can make it far too light.", "Coordinates of k are in the reciprocal axes of the conventional cell.", "The remaining notes are on the crystal's structure and ground state.", "In a wide-gap oxide of Ti, V, Nb, Ta, Mo or W, the gap in r²SCAN is typically 0 to 15% below the measured edge of absorption, by our tests."], "caution": "Some of these results are doubtful; see the notes after them.", "structure": {"cell": {"a": 6.497, "b": 3.677, "c": 7.222, "beta": 110.73}, "sites": [["Na", "2e", 0.0989, 0.25, 0.2027], ["Mo", "2e", 0.3909, 0.25, 0.7807], ["O", "2e", 0.2045, 0.25, 0.547], ["O", "2e", 0.5953, 0.25, 0.1311], ["O", "2e", 0.6385, 0.25, 0.7445], ["F", "2e", 0.1331, 0.25, 0.8967]], "relaxed_in": "r²SCAN", "starting_structure": "a calculated one from the Materials Project"}, "values": {"electron_mass_mₑ": 3.3, "electron_masses_by_direction_mₑ": {"along b": 1.1, "at 6° from [101]": 48, "along [10−1]": "over 50"}, "electron_density_of_states_mass_mₑ": 17, "effective_density_of_conduction_states_at_300_K_per_cm3": 1.7e+21, "conduction_bottom_at": "near k = (0.47, 0.37, −0.5)", "distance_to_the_next_conduction_band_eV": 0.0, "hole_mass_mₑ": 8.2, "hole_masses_by_direction_mₑ": {"at 5° from a": 4.9, "along b": 9.6, "at 5° from the normal to the ab plane": 17}, "hole_density_of_states_mass_mₑ": 10, "effective_density_of_valence_states_at_300_K_per_cm3": 8.4e+20, "valence_top_at": "zone-boundary point k = (0.5, 0, 0)", "distance_to_the_next_valence_band_eV": 0.0}, "ground_state": {"method": "r²SCAN", "program": "dft", "energy_above_hull_meV_per_atom": 0, "magnetic_order": "none"}, "notes_on_the_results": {"notes": ["Electrons, whose edge lies at a point near k = (0.47, 0.37, −0.5): 1.12 mₑ along b, 48.3 at 6° from [101] and 140 along [10−1], with a harmonic mean of 3.26. Their density-of-states mass, with all bands and valleys, is 16.8 mₑ. At the edge's own wavevector, the next band lies 0.13 eV higher. Among the states within 0.1 eV of the edge, that vertical distance falls to zero."], "on_the_method": {"known_error": "We have no test on bands as narrow as its electrons' and holes', whose masses depend strongly on the functional, and whose real carriers often hop as small polarons."}}, "run_times": {"this_property": ["r²SCAN single point with band energies, 2 runs (12 atoms, 54 k-points): 5 s (bands at 1 k-point) and 11 s (bands at 98 k-points) on 4 vCPUs.", "r²SCAN single point with band energies, 4 runs (12 atoms, 54 k-points): from 6 s (bands at 296 k-points) to 21 s (bands at 320 k-points) on 16 vCPUs, summing to 46 s.", "BoltzTraP2, band interpolation and Boltzmann transport (12 atoms, 6 bands, 619 irreducible k-points): 9 s on 4 vCPUs (Intel Xeon).", "Together these used 14 vCPU-minutes."]}}